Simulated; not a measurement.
{"material": "amorphous Hf₀.₅Si₀.₅O₁.₂₂N₀.₅₂ on GaN", "family": "amorphous insulators on GaN and silicon carbide", "design": {"channel": "GaN", "host": "Hf", "guest": "Si", "share": 0.5, "nitrogen": 0.3}, "what": "band alignment of amorphous Hf₀.₅Si₀.₅O₁.₂₂N₀.₅₂ on GaN(0001)", "method": "The line-up is the mean of 10 stacks in r²SCAN, and the insulator's edges are the median of 6 vibrating cells in dielectric-dependent PBE0. All were quenched with the learned potential PET-MAD. The channel's edges are HSE06's, with spin–orbit coupling. The code is our DFT code, but for the channel's lattice and spin–orbit shift and the permittivity, which are VASP's. The interfaces are abrupt, with no interlayer. A stack has a gap if r²SCAN gives it over 0.3 eV at its one k-point. The others are averaged in, and the barriers are unsound if they are the majority. The optical permittivity is from r²SCAN in VASP.", "check_against_measurements": {"summary": "Barriers for holes were compared with 18 photoemission values from three groups, mostly of simple oxides on GaN. A change of insulator within one group's values was 0.63 eV off, against 1.03 eV for predicting no change, but among the metal oxides alone it was hardly better than predicting no change. Barriers for electrons failed the same check (1.6 eV off, no better than no change), and oxynitrides, the interface's own dipole and the other properties are unchecked.", "properties": {"barrier for holes": {"bar": "missed, with an error in a change of 0.63 eV, where 0.5 was allowed and predicting no change gives 1.03", "least_change_taken_as_resolved": "0.65 eV"}}, "failed": {"barrier for electrons": "an error in a change of 1.63 eV, against a bar of 0.50 and 1.60 for predicting no change"}}, "known_limit": "Against 12 measured cases on GaN and SiC, ten of this method's conduction edges were within about 0.8 eV, as often high as low. MgO's was about 3 eV too low, and that of an oxide of Al and Ti 1.5 eV too high. So a change in the barrier for electrons between insulators was no better than predicting none.", "caveats": ["By our own rule, a cell is partly crystallised if its cations' strongest Bragg peak is over half a perfect crystal's. Glassy ones have 0.15 to 0.4 of it, and some lie between.", "The hybrid's gaps of these glasses can miss those of real films by about 2 eV either way. Silica's is 9.9 eV against a measured 8.9 (Afanas'ev and Stesmans, 2000), and MgO's barriers on GaN are 2.3 eV for holes and 0.1 for electrons, against a measured 1.2 and 2.8 (Supardan and colleagues, 2019)."], "against_photoemission": "This very pair wasn't compared. In the check's HfO₂ on GaN, the barrier for holes is 0.31 eV above the median of 2 series of measurements (whose values span 1.3 eV). In the check's SiO₂ on GaN, the barrier for holes is within 0.1 eV of the median of 2 series of measurements (whose values span 1.2 eV). Nitrogen moves the valence edge, and this design may miss by another amount.", "percent_of_stacks_with_a_gap": 100.0, "channel_gap_ev": 3.154, "values": {"electron_barrier_ev": 2.197, "hole_barrier_ev": 0.135, "insulator_gap_ev": 5.486, "density_g_cm3": 6.018, "optical_permittivity": 3.731}, "standard_errors_of_sampling": {"electron_barrier_ev": 0.148, "hole_barrier_ev": 0.106, "insulator_gap_ev": 0.168, "density_g_cm3": 0.097, "optical_permittivity": 0.058}, "partly_crystallised_but_counted_with_the_rest": {"stacks": "0 of 10", "cells_of_the_glass": "0 of 6"}, "definitions": "The barrier for holes is the channel's valence edge less the insulator's, and that for electrons is the insulator's conduction edge less the channel's. By our own rule, the glass's valence edge passes over one filled level for every 20 anions, which in oxides usually puts it 0.2 to 0.7 eV under the highest, and with nitrogen can put it further. Its conduction edge passes over up to as many empty levels that are spread over fewer than ten atoms.", "run_times": ["r²SCAN and HSE06 on the channel's crystal in our DFT code (4 atoms): 11 s on 16 vCPUs (Intel Xeon).", "melt, quench and vibrations of the glass with PET-MAD, 6 runs (115 atoms): 854 to 1,051 s each on 4 vCPUs (Intel Xeon).", "r²SCAN relaxation of the glass in our DFT code, 6 runs (115 atoms): 236 to 653 s each on 16 vCPUs (AMD EPYC, Intel Xeon).", "levels of the glass in our DFT code, once with HSE06 and twice with dielectric-dependent PBE0, 6 runs (115 atoms): 371 to 862 s each on 16 vCPUs (AMD EPYC, Intel Xeon).", "melt and quench of the insulator on the channel with PET-MAD, 10 runs (291 atoms): 964 to 4,633 s each on 16 vCPUs (AMD EPYC, Intel Xeon).", "r²SCAN relaxation of the stack in our DFT code, 10 runs (381 atoms): 353 to 936 s each on 16 vCPUs (AMD EPYC, Intel Xeon)."]}